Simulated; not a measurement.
{"material": "amorphous SiO₂/largely crystalline HfO₂ with an oxide layer of 50% In and 50% Mo", "family": "dipole layers between amorphous silica and largely crystalline hafnia", "design": {"dopant": "Mo", "codopant": "In", "share": 50}, "added_cations_1e14_per_cm2": {"In": 3.63, "Mo": 3.63}, "method": "Learned potentials made this structure. NEP89 quenched the two films, and PET-MAD relaxed them, and then, with every mass set to 25 u, melted the middle of the stack at 5000 K, held it at 3200 K for 4.5 ps, cooled it to 1400 K in 9 ps and then to 100 K, and relaxed it. r²SCAN at 500 eV (PAW, Γ point, dipole correction) then relaxed it for up to 12 steps, towards 0.12 eV/Å. Atoms tagged 0 stayed where the potentials put them, and those tagged 2 moved as one body. The undoped stacks' and crystalline oxides' values were calculated beforehand in the DFT code, with the same PAW files. A threshold shift is the vacuum step of a blank, which is the same stack with a layer of HfO₂, less this stack's.", "check_against_measurements": "This method missed its check: for six elements, differences between mean shifts were 0.32 V off, where 0.25 was allowed and predicting no change gives 0.44. That supports a large change's direction, and not its size. The other quantities are unchecked. No measured shift was compared for In. No measured shift was compared for Mo.", "limits": "There is no silicon channel, gate metal or fixed charge, and the layer was put at the interface by hand. The potentials have no explicit long-range electrostatics. PET-MAD's energies favour large dipoles more than r²SCAN's do, so it probably exaggerates differences between layers. The slab's free faces can set its gap. The melt's height is fixed by an assumed volume for each oxide, which the added thickness mostly repeats.", "note": "This is one small glass. Its step scatters from glass to glass by 0.6 to 1.2 V, depending on the layer, so only the mean of many is a prediction. A state's shares are as the DFT code divides it among the atoms, and another division would give other shares.", "zero_of_the_shifts": "The blank only adds HfO₂ to HfO₂, which should shift nothing, yet its vacuum step lies 0.26 ± 0.05 V from that of the stack with no layer, for an unknown cause. So the zero of these shifts is unsure by about that much, and those from the blank were mostly more negative than the measured ones. This layer's mean shift is negative from the blank and positive from the stack with no layer, so the calculation doesn't show which way it moves a threshold.", "threshold_shift_of_all_cells_V": {"mean": -0.236, "standard_error": 0.079, "cells": 126, "mean_from_the_stack_with_no_layer": 0.022}, "r2SCAN": {"vacuum_step_hafnia_less_silica_eV": -1.567, "slab_gap_eV": 2.948, "highest_filled_state_shares": {"Si": 0.0, "O": 0.95, "Hf": 0.05, "In": 0.0, "Mo": 0.0}, "lowest_empty_state_shares": {"Si": 0.0, "O": 0.38, "Hf": 0.04, "In": 0.0, "Mo": 0.58}, "threshold_shift_V": -0.299, "largest_force_left_eV_per_angstrom": 0.055, "dopants": {"In": {"effective_coordination_number": 4.73, "oxygen_bond_angstrom": 2.114, "share_of_its_oxygens_on_Si": 0.31, "share_of_its_oxygens_on_Hf": 0.38}, "Mo": {"effective_coordination_number": 4.33, "oxygen_bond_angstrom": 1.829, "share_of_its_oxygens_on_Si": 0.24, "share_of_its_oxygens_on_Hf": 0.43}}, "Si_O_Si_bridges": 43, "oxygens_on_one_Si": 10, "O_O_bonds": 0}, "structure_from_the_learned_potentials": {"cell_angstrom": [10.5, 10.5, 30.0], "elements": "Si O O O O Si O Si O O O O O O O O Si O O O O Si Si O Si Si Si Si O O O O O O O O O Si O O O Si Si O O O Si O Si Si Si Si O O Si O O O O O O O Si Si O O Si Si O Si O O O O O O O Hf O O O O O O Hf Hf Hf Hf Hf Hf Hf O O Hf Hf Hf Hf Hf Hf Hf Hf Hf Hf O O O O O Hf O O O Hf O O Hf O O O O O O O O O O O O O Hf O O Hf O O O O O Hf O O O O O O In O Mo O Mo O In In O O Mo O O O O O O Mo In O O O O O O", "tags": "00000110011001011111111110001000100000011011111001110100100101001111111022111212111212111222212111111221221221112122111222122212221122221112211211111111111111111111111111", "positions_angstrom": [[9.438, 1.567, 7.379], [3.667, 6.087, 7.538], [10.252, 8.343, 5.758], [7.912, 2.169, 7.532], [0.241, 3.894, 8.66], [0.644, 9.864, 10.852], [3.005, 1.854, 12.549], [0.986, 3.529, 7.286], [6.335, 0.138, 7.293], [0.371, 3.318, 19.214], [1.802, 10.151, 9.732], [3.45, 8.221, 9.061], [4.907, 9.695, 5.401], [9.283, 3.471, 10.409], [9.073, 8.654, 8.258], [9.582, 4.936, 13.579], [0.403, 4.818, 12.613], [5.553, 2.033, 11.936], [0.147, 5.444, 11.124], [0.754, 1.085, 13.892], [9.772, 9.519, 14.231], [5.519, 5.547, 10.765], [3.484, 5.459, 12.897], [0.589, 6.601, 15.239], [10.005, 4.819, 9.763], [6.342, 1.71, 7.648], [2.511, 9.424, 8.471], [1.383, 8.343, 5.962], [7.853, 3.066, 14.503], [2.467, 2.821, 7.409], [5.47, 8.047, 7.342], [5.261, 2.635, 6.832], [1.858, 5.479, 13.037], [9.355, 0.16, 6.598], [1.267, 4.969, 6.612], [10.402, 2.577, 6.523], [9.43, 6.233, 8.998], [3.481, 10.419, 5.813], [10.253, 1.352, 8.773], [10.201, 0.7, 11.115], [5.451, 6.392, 9.389], [2.72, 5.62, 6.292], [1.668, 2.284, 13.392], [3.991, 5.645, 11.358], [5.782, 1.897, 9.174], [1.228, 9.531, 12.325], [8.462, 4.525, 14.723], [7.583, 8.795, 6.013], [6.082, 9.27, 6.478], [6.377, 2.431, 10.58], [0.806, 9.977, 13.836], [9.229, 7.766, 9.554], [2.229, 6.995, 5.528], [7.815, 1.614, 10.59], [9.071, 9.065, 6.669], [2.196, 9.582, 5.243], [6.198, 4.079, 10.542], [1.453, 8.596, 7.568], [3.56, 4.339, 5.625], [7.841, 7.874, 10.369], [3.37, 10.364, 7.453], [10.385, 8.496, 10.414], [4.518, 7.212, 8.35], [3.714, 2.834, 6.312], [4.726, 2.003, 14.581], [6.636, 8.925, 12.603], [4.44, 2.462, 13.03], [7.374, 7.63, 11.884], [4.297, 4.089, 13.27], [9.407, 1.824, 10.218], [3.947, 6.641, 13.946], [3.457, 1.497, 5.382], [0.357, 9.771, 22.731], [3.861, 1.997, 22.939], [7.417, 6.239, 19.264], [2.066, 5.877, 20.862], [4.344, 8.548, 15.839], [7.36, 0.525, 24.319], [5.629, 5.909, 20.918], [7.356, 9.771, 22.732], [5.92, 6.643, 17.327], [9.126, 8.68, 21.142], [3.913, 3.346, 19.259], [5.608, 6.932, 24.75], [7.317, 4.688, 20.648], [3.859, 0.523, 24.318], [7.478, 5.4, 17.348], [7.378, 10.166, 20.626], [2.121, 7.298, 19.357], [2.108, 8.362, 23.215], [9.108, 3.115, 23.235], [9.106, 4.489, 24.704], [2.109, 1.675, 24.755], [9.13, 7.441, 19.521], [5.608, 8.362, 23.215], [0.472, 9.975, 20.622], [2.205, 2.162, 19.35], [5.649, 2.186, 18.98], [5.62, 7.316, 19.415], [3.888, 4.777, 20.664], [3.902, 10.017, 20.572], [7.357, 5.781, 24.329], [3.857, 5.782, 24.329], [5.542, 8.642, 21.069], [9.107, 6.931, 24.75], [5.606, 9.736, 24.682], [3.87, 6.223, 19.19], [2.106, 4.489, 24.704], [5.609, 3.114, 23.236], [6.096, 0.772, 17.323], [3.77, 0.807, 18.759], [0.443, 0.884, 18.986], [0.358, 5.781, 24.328], [7.141, 5.51, 15.141], [3.856, 4.522, 22.75], [0.359, 0.525, 24.318], [0.369, 6.107, 19.035], [5.269, 3.121, 16.804], [7.381, 8.764, 19.198], [0.357, 4.523, 22.748], [5.608, 4.49, 24.703], [7.358, 4.524, 22.749], [2.208, 8.611, 21.015], [0.358, 2.0, 22.939], [9.111, 9.734, 24.683], [2.107, 6.931, 24.748], [9.032, 3.337, 20.898], [3.858, 7.245, 22.933], [0.357, 7.245, 22.931], [9.108, 8.36, 23.215], [6.988, 3.885, 18.69], [5.549, 0.669, 20.533], [2.11, 3.114, 23.235], [9.109, 1.674, 24.757], [7.358, 7.244, 22.932], [7.36, 1.999, 22.94], [9.161, 5.908, 20.915], [1.816, 7.206, 17.301], [0.349, 4.763, 20.661], [5.611, 1.674, 24.757], [2.109, 9.736, 24.683], [0.355, 8.612, 19.192], [7.54, 1.486, 19.548], [3.853, 9.77, 22.73], [9.134, 4.662, 16.213], [5.594, 6.956, 15.284], [1.015, 4.52, 16.981], [9.424, 1.994, 19.273], [1.824, 9.434, 14.907], [3.584, 3.317, 16.009], [2.195, 0.671, 20.78], [2.52, 7.604, 15.326], [4.527, 9.957, 17.265], [9.032, 6.788, 17.459], [0.742, 3.239, 12.479], [0.273, 6.014, 16.878], [8.975, 2.107, 17.644], [3.995, 8.717, 18.935], [7.345, 0.29, 14.308], [2.106, 3.357, 21.079], [6.443, 6.309, 11.874], [9.28, 0.606, 20.746], [7.975, 9.173, 14.008], [6.638, 1.844, 15.583], [3.53, 5.029, 16.117], [5.716, 3.361, 21.044], [2.606, 2.509, 17.212], [2.248, 3.083, 14.671], [8.612, 7.61, 12.924], [7.328, 8.311, 15.364]]}, "structure_after_r2SCAN": {"cell_angstrom": [10.5, 10.5, 30.0], "elements": "Si O O O O Si O Si O O O O O O O O Si O O O O Si Si O Si Si Si Si O O O O O O O O O Si O O O Si Si O O O Si O Si Si Si Si O O Si O O O O O O O Si Si O O Si Si O Si O O O O O O O Hf O O O O O O Hf Hf Hf Hf Hf Hf Hf O O Hf Hf Hf Hf Hf Hf Hf Hf Hf Hf O O O O O Hf O O O Hf O O Hf O O O O O O O O O O O O O Hf O O Hf O O O O O Hf O O O O O O In O Mo O Mo O In In O O Mo O O O O O O Mo In O O O O O O", "tags": "00000110011001011111111110001000100000011011111001110100100101001111111022111212111212111222212111111221221221112122111222122212221122221112211211111111111111111111111111", "positions_angstrom": [[9.438, 1.567, 7.379], [3.667, 6.087, 7.538], [10.252, 8.343, 5.758], [7.912, 2.169, 7.532], [0.241, 3.894, 8.66], [0.709, 9.862, 10.856], [3.272, 1.669, 12.611], [0.986, 3.529, 7.286], [6.335, 0.138, 7.293], [1.338, 2.942, 19.231], [1.835, 10.181, 9.719], [3.45, 8.221, 9.061], [4.907, 9.695, 5.401], [9.412, 3.465, 10.512], [9.073, 8.654, 8.258], [9.947, 4.936, 13.48], [0.761, 4.75, 12.536], [5.777, 1.956, 11.877], [0.45, 5.362, 11.046], [1.019, 0.994, 13.98], [10.084, 9.314, 14.293], [5.713, 5.488, 10.654], [3.802, 5.359, 12.859], [1.259, 6.364, 15.226], [10.077, 4.822, 9.785], [6.342, 1.71, 7.648], [2.511, 9.424, 8.471], [1.383, 8.343, 5.962], [8.39, 2.875, 14.302], [2.467, 2.821, 7.409], [5.47, 8.047, 7.342], [5.261, 2.635, 6.832], [2.187, 5.438, 12.95], [9.355, 0.16, 6.598], [1.267, 4.969, 6.612], [10.402, 2.577, 6.523], [9.43, 6.233, 8.998], [3.481, 10.419, 5.813], [10.253, 1.352, 8.773], [10.288, 0.705, 11.138], [5.53, 6.398, 9.33], [2.72, 5.62, 6.292], [1.99, 2.171, 13.503], [4.227, 5.548, 11.31], [5.776, 1.83, 9.164], [1.357, 9.506, 12.289], [8.954, 4.334, 14.63], [7.583, 8.795, 6.013], [6.082, 9.27, 6.478], [6.495, 2.383, 10.491], [1.066, 9.879, 13.846], [9.266, 7.782, 9.553], [2.229, 6.995, 5.528], [7.915, 1.577, 10.45], [9.071, 9.065, 6.669], [2.196, 9.582, 5.243], [6.354, 4.018, 10.379], [1.453, 8.596, 7.568], [3.56, 4.339, 5.625], [7.9, 7.945, 10.392], [3.37, 10.364, 7.453], [10.448, 8.499, 10.393], [4.518, 7.212, 8.35], [3.714, 2.834, 6.312], [5.163, 1.883, 14.515], [6.779, 8.649, 12.797], [4.7, 2.332, 13.0], [7.528, 7.525, 11.895], [4.555, 3.952, 13.208], [9.507, 1.824, 10.228], [4.36, 6.48, 13.915], [3.457, 1.497, 5.382], [1.327, 9.38, 22.718], [4.832, 1.606, 22.926], [8.32, 5.861, 19.263], [2.976, 5.51, 20.835], [4.899, 8.282, 15.855], [8.33, 0.134, 24.307], [6.554, 5.523, 20.925], [8.326, 9.379, 22.72], [6.702, 6.367, 17.392], [10.077, 8.297, 21.132], [4.869, 2.951, 19.273], [6.578, 6.54, 24.738], [8.23, 4.3, 20.628], [4.83, 0.132, 24.306], [8.245, 5.094, 17.319], [8.331, 9.787, 20.619], [3.032, 6.914, 19.316], [3.078, 7.971, 23.203], [10.079, 2.724, 23.222], [10.077, 4.098, 24.692], [3.08, 1.284, 24.742], [10.044, 7.054, 19.531], [6.579, 7.97, 23.202], [1.42, 9.597, 20.611], [3.132, 1.789, 19.364], [6.574, 1.793, 18.982], [6.529, 6.952, 19.44], [4.81, 4.399, 20.658], [4.832, 9.641, 20.572], [8.328, 5.39, 24.317], [4.828, 5.391, 24.316], [6.498, 8.281, 21.07], [10.078, 6.539, 24.738], [6.577, 9.345, 24.669], [4.779, 5.843, 19.196], [3.076, 4.098, 24.691], [6.58, 2.722, 23.223], [6.876, 0.566, 17.223], [4.658, 0.436, 18.752], [1.397, 0.5, 18.993], [1.328, 5.39, 24.316], [7.652, 5.258, 15.167], [4.827, 4.13, 22.737], [1.329, 0.134, 24.306], [1.266, 5.726, 18.999], [5.956, 2.938, 16.627], [8.33, 8.399, 19.195], [1.328, 4.132, 22.736], [6.578, 4.098, 24.691], [8.329, 4.132, 22.736], [3.162, 8.222, 20.982], [1.329, 1.609, 22.927], [10.081, 9.343, 24.67], [3.077, 6.54, 24.736], [9.958, 2.952, 20.847], [4.829, 6.854, 22.921], [1.328, 6.853, 22.919], [10.079, 7.969, 23.203], [7.816, 3.518, 18.636], [6.491, 0.287, 20.493], [3.08, 2.722, 23.222], [10.08, 1.282, 24.744], [8.328, 6.853, 22.92], [8.331, 1.608, 22.928], [10.086, 5.519, 20.912], [2.629, 6.853, 17.242], [1.283, 4.388, 20.646], [6.582, 1.283, 24.745], [3.08, 9.345, 24.671], [1.275, 8.228, 19.188], [8.493, 1.08, 19.493], [4.824, 9.379, 22.718], [9.729, 4.374, 16.076], [5.959, 6.506, 15.431], [1.619, 4.145, 16.874], [10.369, 1.613, 19.283], [2.203, 9.33, 14.802], [4.222, 3.122, 15.965], [3.139, 0.296, 20.815], [3.024, 7.579, 15.23], [5.404, 9.627, 17.248], [9.868, 6.437, 17.457], [1.114, 3.167, 12.574], [1.058, 5.721, 16.856], [9.992, 1.792, 17.656], [4.939, 8.355, 18.926], [7.675, 0.067, 14.214], [3.073, 2.996, 21.082], [6.714, 6.14, 11.764], [10.228, 0.233, 20.759], [8.28, 8.917, 14.064], [7.185, 1.679, 15.407], [4.31, 4.858, 16.057], [6.68, 2.968, 21.047], [3.4, 2.297, 17.268], [2.718, 2.893, 14.771], [8.861, 7.496, 12.832], [7.705, 8.08, 15.457]]}, "run_times": ["melt and quench of 2 cells with the learned potential PET-MAD, 64 runs (170 atoms): 1,964 to 9,350 s each on 4 vCPUs (AMD EPYC, Intel Xeon).", "r²SCAN relaxation, 128 runs (170 atoms): 116 to 1,309 s each on 16 vCPUs (AMD EPYC, Intel Xeon).", "HSE06 single point, 4 runs (170 atoms): 805 to 995 s each on 16 vCPUs (Intel Xeon)."]}